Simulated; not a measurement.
{"formula": "Gd2TcGa6", "space_group": "Fm-3m", "property": "electric field gradients and quadrupole couplings", "method": {"name": "r²SCAN", "program": "dft", "known_error": "In our tests on 74 crystals, none a known magnet or with a U, 83 quadrupole couplings lay typically 10% from the measured ones, but small ones can be far off, and in four salts with nearly degenerate d orbitals Fe's Mössbauer splittings were mostly 1.6 to 3 times too large."}, "notes": ["The gradients are for atoms at rest. Vzz is the tensor's principal value of largest size. A coupling is the size of eQVzz/h, for the isotope's tabulated quadrupole moment Q (Stone, IAEA, INDC(NDS)-0833, 2021).", "Spin–orbit coupling is left out, which can move the gradients at and beside Gd. In our tests it moved some heavy elements' by next to nothing, and Bi's in Bi₂Se₃ by over half.", "The gradients are those of the magnetic state, whose order, uneven filling of the orbitals or slight distortion can give a site a gradient or an asymmetry that the structure's symmetry forbids. Where it makes a site's atoms differ, the largest is given. An NQR line leaves out the hyperfine field of that order, which would split it.", "The remaining notes are on the crystal's structure and ground state.", "r²SCAN can give a metal moments that are too large, or that the real one lacks, and can choose the wrong order."], "caution": "The crystal's structure or ground state is in some doubt; see the notes after the results.", "values": {"sites": {"Gd": {"Vzz_1e21_V_per_m2": 0.0}, "Tc": {"Vzz_1e21_V_per_m2": 0.0}, "Ga": {"Vzz_1e21_V_per_m2": -2.83, "asymmetry": 0.04, "Vzz_axis": "along ⟨100⟩ (towards a neighbouring Tc)", "isotope": "69Ga", "quadrupole_coupling_size_MHz": 11.7, "highest_NQR_line_MHz": 5.86}}}, "structure": {"cell": {"a": 8.789}, "sites": [["Gd", "8c", 0.25, 0.25, 0.25], ["Tc", "4a", 0, 0, 0], ["Ga", "24e", 0.2859, 0, 0]], "relaxed_in": "r²SCAN", "starting_structure": "a guess, made by putting other elements into another crystal's structure, and relaxing or resizing it with learned potentials"}, "ground_state": {"method": "r²SCAN", "program": "dft", "energy_above_hull_meV_per_atom": 17, "magnetic_order": "ferrimagnetic", "kind_of_order_is_decided_in_this_method": false}, "notes_on_the_results": {"notes": ["Among the atoms of Ga, Vzz lies along 3 different directions.", "By Löwdin's projections, Ga's p orbital along the axis of Vzz holds 0.73 electrons, and the two across it 0.73 each on average. These counts move charge from anions to cations, so they compare only between sites with like neighbours, and to about 0.03 electron. In our tests an imbalance of under 0.2 electron followed the gradient poorly.", "The remaining notes are on the crystal's structure and ground state.", "The magnetic order is undecided, since the lowest states are too close to rank with confidence."]}, "run_times": {"this_property": ["r²SCAN single point with electric field gradients (9 atoms, 13×13×13 k-mesh, spin-polarised): 72 s on 16 vCPUs (Intel Xeon).", "r²SCAN single point with electric field gradients (9 atoms, 10×10×10 k-mesh, spin-polarised): 2.0 min on 4 vCPUs (Intel Xeon).", "r²SCAN single point (9 atoms, 8×8×8 k-mesh, spin-polarised): 63 s on 4 vCPUs (Intel Xeon).", "Together these used 32 vCPU-minutes."]}}